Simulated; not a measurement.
{"formula": "Ca4Pt7Ge6", "space_group": "Im-3m", "property": "relaxed structure and formation energy", "method": {"name": "r²SCAN", "program": "our DFT code", "known_error": "On alloys and other crystals with few anions or none in our tests, it missed measured formation enthalpies by 0.05 eV per atom and volumes by 1.5% on average. Its competing phases and elements may have used any of our builds. Put on one zero, their energies agreed within 0.13 meV per atom in nine of ten, but about one magnetic run in fifty ended in another state."}, "notes": ["A learned potential took the relaxation's first steps, and DFT finished it. No distortion of lower symmetry was looked for, except any that an order of spins or orbitals brings, so the crystal may be unstable against one.", "The values with spin–orbit coupling rest on a further run, with no atom moved. All the others leave it out. In our tests on six compounds, our DFT code and VASP differed by 0.01 eV per atom on average in the coupling's effect on the formation energy.", "The hull is built from a list of measured and predicted phases of these elements, in the same method. Most of those were relaxed by a learned potential and then loosely by DFT, which in a few left the potential's cell as it was.", "In our tests the cohesive energies of 22 transition metals missed by 0.4 eV per atom on average, and a compound carries its elements' errors in proportion.", "The states at the Fermi level are averaged over about 0.1 eV.", "A label such as Pt1 counts that element's sites, in the structure's order.", "The formation energy is relative to fcc Ca, fcc Pt and diamond Ge.", "Our list of phases has no other structure of this formula, so none was compared."], "values": {"formation_energy_eV_per_atom": -0.893, "energy_above_hull_meV_per_atom": 0, "cohesive_energy_eV_per_atom": 5.09, "band_gap_eV": 0.0, "states_at_fermi_level_per_eV_per_atom": 0.4, "unenhanced_sommerfeld_coefficient_mJ_per_K2_per_mol_of_atoms": 0.93, "density_g_per_cm3": 10.68, "volume_Å3_per_atom": 17.94, "magnetic_order": "none", "formation_energy_with_spin_orbit_eV_per_atom": -0.87, "band_gap_with_spin_orbit_eV": 0.0, "states_at_fermi_level_with_spin_orbit_per_eV_per_atom": 0.32, "dimensions_of_bonding": 3, "is_polar": false, "nearest_neighbours_Å": {"Pt–Ge": 2.6, "Ca–Pt": 3.0}, "neighbours": {"Ca": "6 Pt at 3.00 Å and 6 Ge at 3.06 Å [distorted cuboctahedron]", "Pt1": "6 Ge at 2.74 Å [octahedron]", "Pt2": "4 Ge at 2.60 Å, 4 Pt at 3.00 Å and 4 Ca at 3.00 Å", "Ge": "5 Pt (4 at 2.60 and 1 at 2.74 Å), 1 Ge at 3.00 Å and 4 Ca at 3.06 Å"}, "lowest_mixture_of_other_formulas": [{"formula": "CaPt2Ge2", "space_group": "P2_1/c", "share_of_atoms": 0.772, "formation_energy_eV_per_atom": -0.848, "structure_is_from": "OQMD"}, {"formula": "Ca4Pt4Ge3", "space_group": "C2/c", "share_of_atoms": 0.162, "formation_energy_eV_per_atom": -1.022, "structure_is_by_analogy": true}, {"formula": "CaPt2", "space_group": "Fd-3m", "share_of_atoms": 0.066, "formation_energy_eV_per_atom": -1.024, "structure_is_from": "the Materials Project"}], "energy_above_that_mixture_meV_per_atom": -6}, "structure": {"cell": {"a": 8.48}, "sites": [["Ca", "8c", 0.25, 0.25, 0.25], ["Pt", "2a", 0, 0, 0], ["Pt", "12d", 0.25, 0, 0.5], ["Ge", "12e", 0.3232, 0, 0]], "relaxed_in": "r²SCAN", "before_relaxation": {"source": "a guess, made by putting other elements into another crystal's structure, and relaxing or resizing it with learned potentials", "space_group": "Im-3m", "cell": {"a": 8.473}, "sites": [["Ca", "8c", 0.25, 0.25, 0.25], ["Pt", "2a", 0, 0, 0], ["Pt", "12d", 0.25, 0, 0.5], ["Ge", "12e", 0.3236, 0, 0]]}}, "notes_on_the_results": {"notes": ["The relaxed crystal is itself among the listed phases, one built by analogy with a form of Li₄Pt₇Ge₆.", "No lower state came from starting with parallel spins."]}, "run_times": {"relaxation_and_ground_state": ["The learned potential PET-MAD, first guess at the structure, which DFT may not use (17 atoms): 10 s on 4 vCPUs (Intel Xeon).", "Our DFT code, r²SCAN single point, 5 runs (17 atoms): from 13 s (5×5×5 k-mesh, light settings) to 27 s (7×7×7 k-mesh) on 4 vCPUs (Intel Xeon), summing to 1.7 min.", "Our DFT code, r²SCAN relaxation (17 atoms, 5×5×5 k-mesh, 4 steps): 7 s on 16 vCPUs (AMD EPYC).", "Our DFT code, r²SCAN single point with band energies (17 atoms, 6×6×6 k-mesh, bands at 47 k-points): 8 s on 16 vCPUs (AMD EPYC).", "Our DFT code, r²SCAN single point with density of states (17 atoms, 4×4×4 k-mesh, 8×8×8 k-mesh for the density of states): 35 s on 4 vCPUs (Intel Xeon).", "Our DFT code, r²SCAN+SOC single point with density of states (17 atoms, 4×4×4 k-mesh, 8×8×8 k-mesh for the density of states): 19 s on 16 vCPUs (AMD EPYC).", "Together these used 19 vCPU-minutes."]}}